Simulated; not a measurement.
{"formula": "KDyS2", "space_group": "R-3m", "property": "point defect", "of": {"defect": "Dy on K's site"}, "method": {"name": "HSE06 supercell at one k-point, with the atoms held where r²SCAN+rVV10 left them after a search in PBEsol, and corrected for its size, with the 4f electrons of Dy held in the core, as many as Dy³⁺ has", "program": "VASP 6.6.1, with our DFT code for the band gap and the permittivities, and pydefect 0.10.1 for the correction", "known_error": "This sort of defect wasn't checked systematically, but donors' levels deeper than 0.1 eV were 0.3 eV from measured ones on average, and anion vacancies' 0.5 eV; any level at which the 4f shell of Dy gains or loses an electron is missing, and so is any charge that needs one."}, "notes": ["Charges from +2 to 0 were calculated, in a supercell of 48 atoms whose images lie 11.1 Å apart. There, at one mean-value k-point, away from Γ, VASP relaxed ten defect structures with PBEsol, and then, with r²SCAN+rVV10, the best at each charge that the defect held. A relaxation stops, often at its first step in the second functional, once it is predicted to gain under 4 meV more in the first or 8 meV in the second, and that gain is counted. One that runs out of steps may have up to 50 meV left. The size correction (after Kumagai and Oba) uses a static permittivity of 6.9 to 13.2 by axis.", "Only the nearest neighbours are listed, so longer bonds may be left out.", "The remaining notes are on the crystal's structure and ground state.", "Dy is calculated as trivalent, with its 4f electrons held in the core, so their moment and levels are left out. Its PAW file is pslibrary's, regenerated with an added f projector that was set by agreement with VASP.", "The gap in r²SCAN+rVV10 is usually too narrow, but the 4f levels that are left out, above all Pr's and Tb's, can really lie inside a wide gap, and make the real one narrower still."], "caution": "Some of these results are doubtful; see the notes after them.", "structure": {"cell": {"a": 4.016, "c": 21.791}, "sites": [["K", "3a", 0, 0, 0], ["Dy", "3b", 0, 0, 0.5], ["S", "6c", 0, 0, 0.2347]], "relaxed_in": "r²SCAN+rVV10", "starting_structure": "a measured one from the Crystallography Open Database"}, "values": {"host_band_gap_eV": 3.22, "stable_charges": [2, 1, 0], "further_charges_may_be_stable": true, "transition_levels": [{"charges": "+2/+1", "above_valence_band_eV": null, "below_conduction_band_eV": null}, {"charges": "+1/0", "above_valence_band_eV": null, "below_conduction_band_eV": null}]}, "ground_state": {"method": "r²SCAN+rVV10", "program": "our DFT code", "energy_above_hull_meV_per_atom": 0, "magnetic_order_without_4f_moments": "none"}, "notes_on_the_results": {"notes": ["VASP then ran HSE06 on two of the defect's structures and on the perfect cell, with the atoms held. Those are the states that were stable in r²SCAN or might become so, and the hybrid hasn't tested any other charge. The valence-band top is the perfect cell's highest level, moved by r²SCAN's step from its k-point to the true top, and the gap of 3.2 eV is HSE06's by our DFT code. The 4f electrons of Dy are held in the core, so any band edge, level or trapping that they would bring is left out.", "A carrier is widely spread in the hybrid. In so small a cell its exchange with itself and the size correction then make its level too deep, so that isn't settled.", "As the Fermi level rises through the gap, the defect's charge goes from +2 to +1, then 0. (+2/+1) isn't settled, and came out 2.83 eV above the valence-band top and 0.38 eV below the conduction-band bottom. (+1/0) isn't settled: at a charge of 0, a further electron may well be held like the one before it, but this method can't show by how much. It isn't known whether the defect can turn negative.", "Counting from the valence-band top, the study from r²SCAN+rVV10's energies, in the same gap, has (+2/+1) not settled; (+1/0) not settled. Not all of that study's levels are settled.", "At a charge of +2, it has 6 S at 2.88 Å, where K had 6 S at 3.16 Å. At a charge of +1, with one unpaired electron and 36% of the atoms' spin on three Dy, it has 6 S at 2.85 to 2.88 Å, where K had 6 S at 3.16 Å.", "At a charge of +1 a carrier has a wide orbital, which in so small a cell gains up to 0.11 eV too much by exchange with itself, so it may be bound that much less.", "HSE06 often makes so wide a gap too narrow, by a few tenths of an eV or, in the widest, by over 2 eV, so levels may lie further from one edge or both than is given, and one just inside the true gap may be missed.", "The remaining notes are on the crystal's structure and ground state.", "Learned potentials relaxed some other structures of this formula and put them higher, and DFT didn't calculate them, so one may still be lower."]}, "run_times": {"this_property": ["Our DFT code, r²SCAN single point, 2 runs (4 atoms): 6 s (108 k-points) and 8 s (400 k-points) on 4 vCPUs (AMD EPYC).", "Our DFT code, r²SCAN single point with band energies, 3 runs (4 atoms): from 6 s (108 k-points, bands at 8 k-points) to 8 s (108 k-points, bands at 68 k-points) on 4 vCPUs (AMD EPYC), summing to 20 s.", "Our DFT code, HSE06 single point (4 atoms, 108 k-points): 11 s on 16 vCPUs (AMD EPYC).", "Our DFT code, r²SCAN DFPT Γ-point phonons, permittivity and Born charges with their ground state (4 atoms, 108 k-points, 256-point k-mesh for the field's response in a reduced basis, 400-point k-mesh for the sum of the electric susceptibility): 2.8 min on 4 vCPUs (AMD EPYC).", "pydefect, finite-size charge corrections, 9 runs: 2 s each on 4 vCPUs (AMD EPYC), summing to 18 s.", "Its runs, timed or not, include those on the perfect crystal, and the semilocal search for the defect's structures."]}}